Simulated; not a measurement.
{"formula": "V4Al23", "space_group": "P6_3/mmc", "property": "electric field gradients and quadrupole couplings", "method": {"name": "r²SCAN", "program": "dft", "known_error": "In our tests on 74 crystals, 83 quadrupole couplings of various elements lay typically 10% from the measured ones, and within 25% four times in five, though small ones can be far off."}, "notes": ["The gradients are for atoms at rest. Vzz is the tensor's principal value of largest size. A coupling is the size of eQVzz/h, for the isotope's tabulated quadrupole moment Q (Stone, IAEA, INDC(NDS)-0833, 2021). A site's number counts its element's sites in the structure's order."], "caution": "Some of these results are doubtful; see the notes after them.", "values": {"sites": {"V1": {"Vzz_1e21_V_per_m2": -4.32, "asymmetry": 0.0, "isotope": "51V", "quadrupole_coupling_size_MHz": 5.43, "highest_NQR_line_MHz": 1.16}, "V2": {"Vzz_1e21_V_per_m2": -4.68, "asymmetry": 0.45, "isotope": "51V", "quadrupole_coupling_size_MHz": 5.88, "highest_NQR_line_MHz": 1.23}, "Al1": {"Vzz_1e21_V_per_m2": -0.99, "asymmetry": 0.0, "Vzz_axis": "along c", "isotope": "27Al", "quadrupole_coupling_size_MHz": 3.49, "highest_NQR_line_MHz": 1.05}, "Al2": {"Vzz_1e21_V_per_m2": -4.03, "asymmetry": 0.18, "Vzz_axis": "at right angles to c (towards a neighbouring V)", "isotope": "27Al", "quadrupole_coupling_size_MHz": 14.3, "highest_NQR_line_MHz": 4.26}, "Al3": {"Vzz_1e21_V_per_m2": -3.62, "asymmetry": 0.35, "Vzz_axis": "towards a neighbouring V", "isotope": "27Al", "quadrupole_coupling_size_MHz": 12.8, "highest_NQR_line_MHz": 3.76}, "Al4": {"Vzz_1e21_V_per_m2": -1.57, "asymmetry": 0.88, "Vzz_axis": "at 34° to its shortest bond (to Al)", "isotope": "27Al", "quadrupole_coupling_size_MHz": 5.57, "highest_NQR_line_MHz": 1.5}, "Al5": {"Vzz_1e21_V_per_m2": 1.85, "asymmetry": 0.58, "Vzz_axis": "at 90° to its shortest bond (to V)", "isotope": "27Al", "quadrupole_coupling_size_MHz": 6.54, "highest_NQR_line_MHz": 1.85}}}, "structure": {"cell": {"a": 7.621, "c": 16.919}, "sites": [["V", "2a", 0, 0, 0], ["V", "6h", 0.2197, 0.4394, 0.25], ["Al", "4f", "1/3", "2/3", 0.1151], ["Al", "6h", 0.874, 0.748, 0.25], ["Al", "12k", 0.1249, 0.2498, 0.1167], ["Al", "12k", 0.2102, 0.4204, 0.5297], ["Al", "12k", 0.459, 0.918, 0.6662]], "relaxed_in": "r²SCAN", "starting_structure": "a calculated one from the Materials Project"}, "ground_state": {"method": "r²SCAN", "program": "dft", "energy_above_hull_meV_per_atom": 21, "magnetic_order": "none"}, "notes_on_the_results": {"notes": ["By Löwdin's projections, Al2's p orbital along the axis of Vzz holds 0.84 electrons, and the two across it 0.66 each on average; Al3's p orbital along the axis of Vzz holds 0.84 electrons, and the two across it 0.67 each on average; Al5's p orbital along the axis of Vzz holds 0.65 electrons, and the two across it 0.75 each on average. These counts move charge from anions to cations, so they compare only between sites with like neighbours, and to about 0.03 electron. So small an imbalance says little about the gradient.", "At V1 and V2, a coarser mesh of k-points may change the gradient by up to a quarter, or by 0.04 × 10²¹ V/m² where it is small.", "Where the asymmetry is near 1, Vzz's sign and axis say little."]}, "run_times": {"this_property": ["r²SCAN single point with electric field gradients, 2 runs (54 atoms): 12 s (108 k-points) and 13 s (147 k-points) on 16 vCPUs (AMD EPYC).", "r²SCAN single point (54 atoms, 147 k-points): 26 s on 16 vCPUs (AMD EPYC).", "Together these used 14 vCPU-minutes."]}}